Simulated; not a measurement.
{"formula": "K3LuF6", "space_group": "C2/m", "property": "spin–orbit splittings at the band edges", "method": {"name": "r²SCAN with spin–orbit coupling", "program": "dft", "known_error": "In our tests on 11 semiconductors with no atom heavier than tellurium, r²SCAN's split-off energies were typically 5% under the measured ones (in Carrier and Wei, arXiv:cond-mat/0403409), while its gaps are usually too narrow, and its spin splittings have had only one test against measurement (Sakano et al., arXiv:1205.3005)."}, "notes": ["The bands, and so the gap, were made self-consistent with spin–orbit coupling, with no atom moved.", "The crystal has an inversion, which with time reversal keeps every level twofold, so no band's spins are split.", "r²SCAN puts lutetium's filled 4f level too high, so it may form the valence top here or mix into it, where a real crystal's doesn't.", "The remaining notes are on the crystal's structure and ground state.", "r²SCAN puts Lu's filled 4f levels above fluorine's 2p band, so a fluoride's gap can be too narrow in r²SCAN. In our tests two Lu fluorides' gaps lay 1.2 to 1.3 eV under those with Y in place of Lu, against 0.2 to 0.3 in HSE06.", "The gap of a halide in r²SCAN is typically 25 to 35% too narrow, by our tests."], "caution": "The crystal's structure or ground state is in some doubt; see the notes after the results.", "structure": {"cell": {"a": 10.886, "b": 6.369, "c": 6.415, "beta": 124.08}, "sites": [["K", "2a", 0, 0, 0], ["K", "4i", 0.2458, 0, 0.7219], ["Lu", "2d", 0, 0.5, 0.5], ["F", "4i", 0.2826, 0, 0.1613], ["F", "8j", 0.07, 0.2668, 0.3498]], "relaxed_in": "r²SCAN", "starting_structure": "a calculated one from the Alexandria database"}, "values": {"r²SCAN_gap_without_the_coupling_eV": 6.0, "r²SCAN_gap_with_the_coupling_eV": 5.36, "valence_top_at": "Γ", "conduction_bottom_at": "Γ", "valence_spin_splitting_meV": 0, "valence_spin_splitting_coefficient_α_eV_Å": 0, "conduction_spin_splitting_meV": 0, "conduction_spin_splitting_coefficient_α_eV_Å": 0}, "ground_state": {"method": "r²SCAN", "program": "dft", "energy_above_hull_meV_per_atom": 23, "magnetic_order": "none"}, "notes_on_the_results": {"notes": ["Without the coupling, neither edge is a threefold level that lies clear of the other bands, so no split-off energy is given.", "The remaining notes are on the crystal's structure and ground state.", "The crystal's relaxation began in space group P-1 with 10 atoms in the primitive cell, and ended within 0.03 Å of the higher symmetry of space group C2/m.", "Another structure of this formula, one from the Materials Project in space group P2_1/c, lies 10 meV per atom below the crystal."]}, "run_times": {"this_property": ["r²SCAN+SOC single point with band energies (10 atoms, 48 k-points, with a search for the band edges over many further k-points): 7 s on 16 vCPUs (AMD EPYC)."]}}